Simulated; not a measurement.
{"formula": "BaCu2Si2", "space_group": "I4/mmm", "property": "relaxed structure and formation energy", "method": {"name": "r²SCAN", "program": "dft", "known_error": "On alloys and other crystals with few anions or none in our tests, it missed measured formation enthalpies by 0.05 eV per atom and volumes by 1.5% on average. Its competing phases and elements may have used any of our builds. Put on one zero, their energies agreed within 0.13 meV per atom in nine of ten, but about one magnetic run in fifty ended in another state."}, "notes": ["A learned potential took the relaxation's first steps, and DFT finished it. No distortion of lower symmetry was looked for, except any that an order of spins or orbitals brings, so the crystal may be unstable against one.", "The hull is built from a list of measured and predicted phases of these elements, in the same method. Most of those were relaxed by a learned potential and then loosely by DFT, which in a few left the potential's cell as it was.", "In our tests the cohesive energies of 22 transition metals missed by 0.4 eV per atom on average, and a compound carries its elements' errors in proportion.", "The states at the Fermi level are averaged over about 0.1 eV.", "The formation energy is relative to bcc Ba, fcc Cu and diamond Si.", "Our list of phases has no other structure of this formula, so none was compared."], "structure": {"cell": {"a": 4.341, "c": 10.004}, "sites": [["Ba", "2a", 0, 0, 0], ["Cu", "4d", 0, 0.5, 0.25], ["Si", "4e", 0, 0, 0.3713]], "relaxed_in": "r²SCAN", "before_relaxation": {"source": "a calculated one from the Open Quantum Materials Database", "space_group": "I4/mmm", "cell": {"a": 4.332, "c": 10.108}, "sites": [["Ba", "2a", 0, 0, 0], ["Cu", "4d", 0, 0.5, 0.25], ["Si", "4e", 0, 0, 0.3727]]}}, "values": {"formation_energy_eV_per_atom": -0.26, "energy_above_hull_meV_per_atom": 94, "cohesive_energy_eV_per_atom": 4.09, "band_gap_eV": 0.0, "states_at_fermi_level_per_eV_per_atom": 0.4, "unenhanced_sommerfeld_coefficient_mJ_per_K2_per_mol_of_atoms": 0.94, "density_g_per_cm3": 5.65, "volume_Å3_per_atom": 18.85, "magnetic_order": "none", "dimensions_of_bonding": 3, "is_polar": false, "nearest_neighbours_Å": {"Cu–Si": 2.49, "Ba–Cu": 3.31}, "neighbours": {"Ba": "8 Cu at 3.31 Å and 8 Si at 3.33 Å [2 more Si at 3.71 Å]", "Cu": "4 Si at 2.49 Å, 4 Cu at 3.07 Å and 4 Ba at 3.31 Å", "Si": "4 Cu at 2.49 Å, 1 Si at 2.58 Å and 4 Ba at 3.33 Å [1 more Ba at 3.71 Å]"}, "lowest_mixture_of_other_formulas": [{"formula": "BaCu9Si4", "space_group": "I4/mcm", "share_of_atoms": 0.493, "formation_energy_eV_per_atom": -0.218, "structure_is_from": "the Materials Project"}, {"formula": "Ba2CuSi3", "space_group": "Fddd", "share_of_atoms": 0.484, "formation_energy_eV_per_atom": -0.499, "structure_is_by_analogy": true}, {"formula": "Ba4Cu3Si20", "space_group": "Pm-3n", "share_of_atoms": 0.023, "formation_energy_eV_per_atom": -0.246, "structure_is_from": "the Materials Project"}], "energy_above_that_mixture_meV_per_atom": 94}, "notes_on_the_results": {"notes": ["The relaxed crystal is itself among the listed phases, one built by analogy with a form of SrCu₂Si₂.", "No lower state came from starting with parallel spins."]}, "run_times": {"relaxation_and_ground_state": ["r²SCAN single point, 5 runs (5 atoms): from 7 s (400 k-points, light settings) to 19 s (972 k-points) on 4 vCPUs (Intel Xeon), summing to 57 s.", "r²SCAN relaxation, 2 runs (5 atoms, 4 steps): 10 s (400 k-points) and 17 s (972 k-points) on 4 vCPUs (Intel Xeon).", "r²SCAN single point with band energies (5 atoms, 512 k-points, bands at 199 k-points): 16 s on 4 vCPUs (Intel Xeon).", "Together these used 6.7 vCPU-minutes."]}}